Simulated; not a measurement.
{"formula": "SnTaS4", "space_group": "C2/m", "property": "plasma frequency and Fermi velocity", "method": {"name": "r²SCAN+rVV10", "program": "The DFT code and BoltzTraP2 26.3.1", "known_error": "In our tests on 28 metals, its plasma frequencies missed the measured ones by 13% in the median and were mostly too high, most of all in the magnets Fe and FeSn, at 1.7 and 2.6 times the measured."}, "notes": ["BoltzTraP2 interpolated the bands from 1130 irreducible k-points. The sums over the Fermi surface are at 300 K, without spin–orbit coupling. The plasma frequency is Drude's, unscreened. All electrons are taken to have one mean free path λ, which isn't calculated. Correlations that make electrons heavier are left out."], "values": {"plasma_frequency_eV": 3.03, "rms_fermi_velocity_1e5_m_per_s": 4.13, "resistivity_times_mean_free_path_1e-16_ohm_m2": 25.4, "lowest_plasma_frequency_eV": 0.96, "highest_plasma_frequency_eV": 3.74, "resistivity_times_mean_free_path_along_best_axis_1e-16_ohm_m2": 16.5, "resistivity_times_mean_free_path_along_worst_axis_1e-16_ohm_m2": 133}, "structure": {"cell": {"a": 13.162, "b": 3.541, "c": 6.467, "beta": 118.77}, "sites": [["Sn", "2a", 0, 0, 0], ["Ta", "2d", 0, 0.5, 0.5], ["S", "4i", 0.1228, 0, 0.7772], ["S", "4i", 0.3769, 0, 0.688]], "relaxed_in": "r²SCAN+rVV10", "starting_structure": "a calculated one from the Open Quantum Materials Database"}, "ground_state": {"method": "r²SCAN+rVV10", "program": "dft", "energy_above_hull_meV_per_atom": 57, "magnetic_order": "none"}, "notes_on_the_results": {"notes": ["The plasma frequency is 3.74 eV along c, 3.55 along b and 0.96 normal to the bc plane, with a root mean square of 3.03. On their own k-mesh, these sums have 0.45 states per eV and atom at the Fermi level.", "The resistivity times λ is 16.5 × 10⁻¹⁶ Ω m² along b, 20.1 along c and 133 normal to the bc plane, with a harmonic mean of 25.4."]}, "run_times": {"this_property": ["r²SCAN+rVV10 single point with band energies, 5 runs (6 atoms, 384 k-points): from 6 s (bands at 414 k-points) to 22 s (bands at 1,130 k-points) on 16 vCPUs, summing to 53 s.", "BoltzTraP2, band interpolation and Boltzmann transport, 3 runs (6 atoms, 2 bands): from 4 s (152 irreducible k-points) to 6 s (1,130 irreducible k-points) on 4 vCPUs (AMD EPYC), summing to 14 s.", "Together these used 15 vCPU-minutes."]}}